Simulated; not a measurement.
{"formula": "ScAg2", "space_group": "I4/mmm", "property": "relaxed structure and ground state", "method": {"name": "r²SCANh", "program": "dft", "in_general": "The crystal is relaxed with density functional theory in a plane-wave PAW code, using r²SCANh, a hybrid of r²SCAN with a tenth of exact exchange, with spin. DFT starts from a learned potential's guess (PET-MAD or PET-OMat) where that lies near the starting structure, and from the starting structure too where the guess goes far. A few collinear magnetic orders are tried wherever a moment survives, and the relaxation keeps the starting symmetry unless such an order lowers it. All this is at 0 K, for perfectly ordered crystals, without zero-point energy, spin–orbit coupling, a Hubbard U or long-range dispersion forces. Here r²SCAN relaxes each crystal first and searches its magnetic orders. r²SCANh then relaxes it again on a coarser k-mesh, and its energy is corrected to the usual mesh by the change that r²SCAN shows between the two. That leaves an error of about 2 meV per atom in an insulator, and up to 20 in a metal. Where both functionals give a crystal no moments and a gap of over 0.15 eV, and r²SCAN shows that the coarser mesh displaces its structure, that is corrected in the same way."}, "notes": ["r²SCANh began from r²SCAN's result, and ran on a coarser k-mesh. Its energy is corrected to the usual mesh by the change that r²SCAN shows between the two, which in a metal leaves it uncertain by 5 to 20 meV per atom."], "structure": {"cell": {"a": 3.529, "c": 8.926}, "sites": [["Sc", "2a", 0, 0, 0], ["Ag", "4e", 0, 0, 0.3328]], "relaxed_in": "r²SCANh", "starting_structure": "a calculated one from the Materials Project", "before_relaxation": {"space_group": "I4/mmm", "cell": {"a": 3.538, "c": 8.926}, "sites": [["Sc", "2a", 0, 0, 0], ["Ag", "4e", 0, 0, 0.3334]]}}, "values": {"volume_Å3_per_atom": 18.53, "density_g_per_cm3": 7.79, "formation_energy_eV_per_atom": -0.289, "band_gap_eV": 0.0, "magnetic_order": "none"}, "notes_on_the_results": {"notes": ["Relaxed ScAg₂: space group I4/mmm, 3 atoms in the primitive cell, 18.53 Å³ per atom, 7.79 g/cm³", "Neighbours: Sc has 10 Ag (8 at 2.91 and 2 at 2.97 Å) and 4 Sc at 3.53 Å. Ag has 5 Ag (4 at 2.90 and 1 at 2.98 Å) and 5 Sc (4 at 2.91 and 1 at 2.97 Å).", "Formation energy: −0.289 eV per atom, from hcp Sc (space group P6_3/mmc, ferromagnetic in the lowest state that our search found in r²SCANh, unlike the real metal; the moments lower it by about 75 meV per atom) and fcc Ag (space group Fm-3m).", "Magnetism: no moments. No lower state with moments came from a search in r²SCAN.", "r²SCAN had relaxed the crystal to 18.55 Å³ per atom.", "Band gap (r²SCANh): none, so it is a metal."]}, "run_times": {"this_calculation": ["r²SCAN single point, 10 runs: from 6 s (3 atoms, 147 k-points, spin-polarised) to 19 s (3 atoms, 4,000 k-points) on 4 vCPUs, summing to 98 s.", "r²SCAN relaxation (3 atoms, 864 k-points, 6 steps): 8 s on 4 vCPUs (AMD EPYC).", "r²SCAN relaxation (3 atoms, 4,000 k-points, 5 steps): 8 s on 16 vCPUs (AMD EPYC).", "r²SCANh relaxation (3 atoms, 512 k-points, 4 steps): 54 min on 16 vCPUs (AMD EPYC).", "Together these used 15 vCPU-hours."]}}